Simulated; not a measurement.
{"fragment": "Pt(PF3)", "formula": "PtPF3", "face": "PtSi(011)", "about": "Part of a network of reactions for the thermal atomic layer deposition of PtSi on itself. The slab was cut from the crystal at rev-vdW-DF2's lattice (a = 5.657, b = 3.626, c = 5.967 Å), and is 8.2 Å thick, with its lowest 50% of atoms held and Si outermost. In rev-vdW-DF2 it had the lowest surface energy of 37 endings of 9 low-index faces that aren't polar, each in its smallest cell, at chemical potentials midway between those of the film's equilibria with its two neighbouring solids. In rev-vdW-DF2's tests of this slab with Cl, CO and an adatom, a finer k-mesh than the energies' moved an energy of adsorption by up to 0.02 eV (1.4%), and more held layers by 0.11 eV (9.7%), where the percentages are of those energies' mean size.", "method": "Plane-wave PAW DFT. rev-vdW-DF2 made the structures and vibrations, from starts that learned potentials proposed, and r²SCAN+rVV10, optB88-vdW and RPBE are single points on those structures. optB88-vdW is close kin to rev-vdW-DF2, so their agreement shows little, and RPBE has no dispersion, so it binds large fragments too weakly. A star marks what is adsorbed. Each fragment is alone in its cell on a clean face, where a film that grows is crowded and rough. Energies are electronic, with no zero-point energy unless they say so. The slab is Pt48Si48, with its lowest 48 atoms held, in a cell of 1.58 nm² by 25 Å, with a dipole correction. Its k-mesh is 2×2 shifted for structures and 2×2 shifted for energies, which are extrapolated from a Gaussian smearing of 0.2 eV. Each energy had a search for lower electronic states. rev-vdW-DF2's also tested for a magnet, and the other methods have spin only where it found one. Free molecules and solids were relaxed in rev-vdW-DF2 too, in cells and meshes of their own, and each method has one cutoff for them and the slab. Atoms count as bonded within 1.22 times the sum of their covalent radii plus 0.1 Å, and hollows of different stacking aren't told apart. Wavenumbers are with the slab held still, so by the reduced mass the stretch of a bond to one of its atoms is too low, by up to about half where that atom is much the lighter.", "search": "The learned potential PET-MAD relaxed 112 starts, which were made by docking it at random sites. It then tried 96 changes to the lowest. Another learned potential relaxed 144 more starts. DFT relaxed 5 of the proposed structures.", "known_errors": ["Against 9 binding energies of H, O and small molecules on Ru, Rh and Ir, derived from measurements, the mean absolute error was 0.33 eV (29% of the mean size) in rev-vdW-DF2, 0.49 (43%) in r²SCAN+rVV10, 0.33 (29%) in optB88-vdW and 0.29 (25%) in RPBE. In rev-vdW-DF2, all of them were too strong. RPBE's error is mostly that of NH₃ and two alkanes, which it binds too weakly or not at all. In rev-vdW-DF2, 7 differences between them of over 0.2 eV (0.61 on average) were 25% off, and 100% had the right sign. So rev-vdW-DF2 missed our pass mark (0.2 eV and 25%, with differences under 50% off and 85% right in sign). Trends between faces are barely tested. No measured case had a halogen, a precursor or a large ligand, or was on Mo or a compound.", "In all 26 whole reactions that were checked against tabulated enthalpies (of metal halides, carbonyls and RuO₄), all four methods put the way from the gaseous precursor to the film too far uphill, by a mean 1.6 to 1.9 eV a molecule (47% to 57% of the mean size). Their spread doesn't show this error, and how it's shared among the steps is unknown.", "A random 75 early fragments were searched again, about three times as hard and from another seed. In rev-vdW-DF2 that found a state over 0.1 eV lower (3% of a mean formation energy) in 6 of them, by at most 0.8 eV. The larger ones among them had had about 50 to 65 starts on PET-MAD, where later ones have 112."], "first_starts_that_became_something_else_on_PET-MAD": {"Pt(PF2)* + F*": 30, "Pt(PF)* + 2 F*": 4}, "formation_energy_eV": {"reaction": "Pt(solid) + 3 HF(g) + PH3(g) → Pt(PF3)* + 3 H2(g)", "rev-vdW-DF2": -2.77, "r²SCAN+rVV10": -3.21, "optB88-vdW": -2.9, "RPBE": -2.38, "range": "0.83 eV, 29% of their mean size (0.44 eV without RPBE)", "signs": "agree"}, "in_rev-vdW-DF2": {"bonded": "Pt to 2 Pt and 2 Si", "bonds_to_the_slab_Å": {"Pt1–Si(s)": [2.33, 2.33], "Pt1–Pt(s)": [2.75, 3.0]}, "own_bonds_Å": {"Pt1–P3": 2.17, "F2–P3": 1.57, "P3–F4": 1.57, "P3–F5": 1.57}, "bader_charge_e": -0.58, "bader_charges_e": {"Pt1": -0.74, "F2": -0.79, "P3": 2.53, "F4": -0.79, "F5": -0.79}, "work_function_eV": {"clean": 5.07, "with_it": 5.13}, "d_band_centre_of_the_bonded_atoms_when_clean_eV": -3.4, "largest_move_of_a_slab_atom_Å": 0.09, "wavenumbers_cm-1": "15 20 24 48 111 118 190 194 250 346 350 502 838 845 848", "structure_Å": "Pt1 0.00 0.00 1.36; F2 0.05 1.20 4.38; P3 -0.71 0.25 3.39; F4 -0.85 -1.00 4.34; F5 -2.16 0.84 3.58; Pt(s) 1.02 -0.34 -1.17; Pt(s) -1.72 0.56 -1.03; Si(s) 0.30 1.86 -0.01; Si(s) -0.96 -1.64 0.03"}, "run_times": ["a search for a fragment's poses with the learned potential PET-MAD (101 atoms): 766 s on 16 vCPUs (AMD EPYC).", "relaxations with a learned potential, and not DFT (101 atoms): 22 s on one shared H100.", "rev-vdW-DF2 relaxation of a slab, 6 runs (96 to 101 atoms): 43 to 526 s each on 16 vCPUs (AMD EPYC, Intel Xeon).", "rev-vdW-DF2 single point on a slab, with a search for lower electronic states, 3 runs (96 to 101 atoms): 25 to 295 s each on 16 vCPUs (AMD EPYC).", "r²SCAN+rVV10 single point on a slab, with a search for lower electronic states, 2 runs (96 to 101 atoms): 137 to 584 s each on 16 vCPUs (AMD EPYC, Intel Xeon).", "optB88-vdW single point on a slab, with a search for lower electronic states, 2 runs (96 to 101 atoms): 36 to 42 s each on 16 vCPUs (AMD EPYC).", "RPBE single point on a slab, with a search for lower electronic states, 2 runs (96 to 101 atoms): 25 to 29 s each on 16 vCPUs (AMD EPYC).", "rev-vdW-DF2 force constants of an adsorbate by finite differences in the DFT code (101 atoms): 2,379 s on 16 vCPUs (Intel Xeon)."]}